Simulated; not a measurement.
{"formula": "Ca2SI2", "space_group": "R-3m", "property": "refractive index and optical absorption", "method": {"name": "r²SCAN+rVV10 by independent particles, moved to HSE06's gap, without excitons, local fields, phonons or spin–orbit coupling", "program": "dft", "known_error": "In our tests on 54 crystals with direct gaps over 1.2 eV, it missed the refractive index measured below the gap by 3% on average, while Abbe numbers were about a quarter too high, and absorption near the edge was often only half the measured."}, "notes": ["Local fields would lower the index and the absorption most for light polarised perpendicular to its layers. In our tests on four layered semiconductors, that index less the one within the layers was 0.2 to 0.6 too high, so a large birefringence may be half the real one, and a small one many times too small or of the wrong sign. If p, d or f levels of I form a band edge, spin–orbit coupling mixes them, which can brighten a weak or forbidden transition, though not one that parity forbids, and can shrink the spread between polarisations.", "The onsets share the error of HSE06's gap. In our tests on 150 semiconductors to which it gave 1 to 4 eV, HSE06 missed the measured gap by 0.3 eV on average, and was up to about 1 eV too narrow in ionic ones.", "Coordinates of k are in the reciprocal axes of the conventional cell.", "The remaining notes are on the crystal's structure and ground state.", "The gap in r²SCAN+rVV10 is typically 20 to 30% too narrow, by our tests.", "With spin–orbit coupling a gap in r²SCAN+rVV10 is usually too narrow, so it needn't be nearer the real one than the gap without."], "caution": "Some of these results are doubtful; see the notes after them.", "values": {"refractive_index_at_long_wavelengths": 2.03, "electronic_permittivity": 4.13, "refractive_index_at_589_nm": 2.1, "birefringence_at_long_wavelengths": 0.002, "birefringence_at_589_nm": 0.002, "abbe_number": 22, "onset_of_direct_absorption_at_1_per_μm_eV": 4.37, "onset_above_band_gap_eV": 0.67, "onset_of_direct_absorption_at_10_per_μm_eV": 4.6, "direct_absorption_at_589_nm_per_μm": 0, "efficiency_of_an_ideal_solar_cell_0.5_μm_thick_by_direct_absorption_percent": 0.0}, "structure": {"cell": {"a": 4.224, "c": 31.203}, "sites": [["Ca", "6c", 0, 0, 0.3839], ["S", "3a", 0, 0, 0], ["I", "6c", 0, 0, 0.2224]], "relaxed_in": "r²SCAN+rVV10", "starting_structure": "a calculated one from the Alexandria database"}, "ground_state": {"method": "r²SCAN+rVV10", "program": "dft", "energy_above_hull_meV_per_atom": 37, "magnetic_order": "none"}, "notes_on_the_results": {"notes": ["Every transition is moved up by 0.67 eV, which makes the least direct gap 4.37 eV, as in HSE06. The band gap in HSE06 is 3.70 eV, and without phonons nothing is absorbed between the two.", "The transition across r²SCAN+rVV10's least direct gap, at the zone-boundary point k = (0.5, 0, 0.5), is weak: its Kane energy 2|p|²/m is 0.78 eV, as a mean over polarisations (1.2 across c and 0.00 along c). The first transition at that point whose mean Kane energy is 1 eV or more lies 0.15 eV higher.", "Some polarisation reaches 1 per μm at 4.37 eV, and at 4.50 eV all of them do, a spread of 0.13 eV. By axis, it is first reached at 4.37 eV across c and 4.50 eV along c.", "Up to 11 eV, the mean ε₂, smoothed by 0.1 eV, has peaks of 7.2 at 6.4 eV and 7.5 at 8.1 eV.", "Spin–orbit coupling, which is left out, narrows the least direct gap by 0.24 eV, and may move the onsets by as much."]}, "run_times": {"this_property": ["HSE06 single point with band energies (5 atoms, 49 k-points, bands at 3 k-points): 14 s on 16 vCPUs (Intel Xeon).", "r²SCAN+rVV10 single point with independent-particle optics (5 atoms, 121 k-points, 69 bands, k·p interpolation between the k-points): 36 s on 4 vCPUs (Intel Xeon).", "r²SCAN+rVV10 single point with independent-particle optics (5 atoms, 121 k-points, 1 k-point for the optics, 24 empty bands): 10 s on 4 vCPUs (Intel Xeon).", "Together these used 6.8 vCPU-minutes."]}}